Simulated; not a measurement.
{"formula": "CsNH2SO3", "space_group": "P2_1/c", "property": "spin–orbit splittings at the band edges", "method": {"name": "r²SCAN with spin–orbit coupling", "program": "dft", "known_error": "In our tests on 11 semiconductors with no atom heavier than tellurium, r²SCAN's split-off energies were typically 5% under the measured ones (in Carrier and Wei, arXiv:cond-mat/0403409), while its gaps are usually too narrow, and its spin splittings have had only one test against measurement (Sakano et al., arXiv:1205.3005)."}, "notes": ["The bands, and so the gap, were made self-consistent with spin–orbit coupling, with no atom moved.", "The crystal has an inversion, which with time reversal keeps every level twofold, so no band's spins are split.", "Coordinates of k are in the reciprocal axes of the conventional cell.", "The remaining notes are on the crystal's structure and ground state.", "The gap in r²SCAN is typically 20 to 30% too narrow, by our tests."], "caution": "The crystal's structure or ground state is in some doubt; see the notes after the results.", "values": {"r²SCAN_gap_without_the_coupling_eV": 5.97, "r²SCAN_gap_with_the_coupling_eV": 5.97, "valence_top_at": "zone-boundary point k = (0.5, 0, 0)", "conduction_bottom_at": "Γ", "valence_spin_splitting_meV": 0, "valence_spin_splitting_coefficient_α_eV_Å": 0, "conduction_spin_splitting_meV": 0, "conduction_spin_splitting_coefficient_α_eV_Å": 0}, "structure": {"cell": {"a": 8.231, "b": 7.61, "c": 8.431, "beta": 116.14}, "sites": [["Cs", "4e", 0.1846, 0.1449, 0.4433], ["N", "4e", 0.3573, 0.5325, 0.6443], ["H", "4e", 0.3663, 0.6084, 0.7481], ["H", "4e", 0.4841, 0.0104, 0.1693], ["S", "4e", 0.277, 0.6509, 0.4605], ["O", "4e", 0.105, 0.7209, 0.4431], ["O", "4e", 0.2581, 0.525, 0.3218], ["O", "4e", 0.4064, 0.7089, 0.9764]], "relaxed_in": "r²SCAN", "starting_structure": "a measured one from the Crystallography Open Database"}, "ground_state": {"method": "r²SCAN", "program": "dft", "energy_above_hull_meV_per_atom": 60, "magnetic_order": "none"}, "notes_on_the_results": {"notes": ["Without the coupling, neither edge is a threefold level that lies clear of the other bands, so no split-off energy is given.", "The remaining notes are on the crystal's structure and ground state.", "Learned potentials relaxed some other structures of this formula and put them higher, and DFT didn't calculate them, so one may still be lower."]}, "run_times": {"this_property": ["r²SCAN+SOC single point with band energies (32 atoms, 3×3×3 k-mesh, with a search for the band edges over many further k-points): 24 s on 16 vCPUs (AMD EPYC)."]}}